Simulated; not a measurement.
{"material": "Ta₅Sb₄ on Ge(111)", "family": "metallic compounds on silicon and germanium", "design": {"semiconductor": "Ge", "face": "(111)", "contact": "Ta5Sb4"}, "name": "Ta₅Sb₄ on Ge(111)", "semiconductor": "Ge", "semiconductor_face": "(111)", "contact": "Ta5Sb4", "contact_structure": "relaxed from COD 2008329", "contact_space_group": "I4/m", "spin": "none, so any magnetic order is left out", "terminating_element": null, "segregated_element": null, "method": "Periodic cells of alternating semiconductor and contact, each with two interfaces and its own orientation of the contact, which takes the strain. The learned potential PET-MAD chose each cell's endings and arrangement. Our DFT code then relaxed all but the semiconductor's middle in r²SCAN (PAW, 480 eV). A barrier joins r²SCAN's Fermi level to the bulk's HSE06 band edges through the electrostatic potential in that middle, with spin–orbit coupling in the valence edge. It and the interface energy are means of the cell's two interfaces. The interface energy is against the bulk semiconductor and the strained contact, whose strain energy is the learned potential's, at the chemical potentials given, which are in the middle of any range that is left free, and against the pure element for any added atoms. That with no reservoir has each cell at the potentials that favour it least, of those that the two crystals allow. A relaxation has settled once its forces are under 0.12 eV/Å and the next step promises under 0.03 eV, or once they are under 0.35 eV/Å and two steps have gained under 0.03 eV.", "check_against_measurements": {"summary": "This method failed its comparison with measurements on such contacts. Against published barriers of 12 compound contacts on Si and Ge, half of them sputtered nitrides and most with one reading, it was 0.30 eV off (root mean square). The difference between two contacts was 0.36 eV off, which is worse than the 0.26 eV of predicting none, and had the right sign in only 7 of 18 pairs that differ by 0.2 eV or more. Three of the nitrides, including the worst miss, had an amorphous layer at the interface, which the calculation lacks, but it fails without them too. SiGe and interface energies are unchecked. So these values are this method's, and aren't known to be a real contact's.", "properties": {}}, "known_limit": "In the comparison with measurements, six of the seven contacts on Ge whose electron barriers were calculated under 0.35 eV measure 0.49 to 0.60 eV. So a low calculated electron barrier on Ge, or a high one for holes, is probably not a real contact's.", "notes": ["every interface is clean and at 0 K; the search lets the outer 3 to 4 Å of each crystal mix, which for a reactive metal can take up most or all of the contact, as that may be only 11 Å thick", "the search is short and can miss the lowest arrangement, and the barriers have no image lowering or band bending", "the k-mesh is shifted to leave out the zone's centre, so states at a band's very edge aren't sampled; a negative barrier means that the Fermi level lies in the band, and its size is rough", "VASP supplied the band edges' small steps from the k-mesh to the true extrema, and the spin–orbit shift"], "electron_barrier_eV": 0.6, "hole_barrier_eV": 0.05, "hse06_band_gap_eV": 0.65, "interface_energy_J_per_m2": 1.03, "interface_energy_with_no_reservoir_J_per_m2": 1.14, "values_are": "means over the cells", "cells_without_a_result": 0, "barrier_standard_error_eV": 0.1, "barrier_standard_error_is": "from the 0.14 eV by which such a contact's cells usually scatter", "chemical_potentials_against_the_elements_eV": {"Ge": 0.0, "Ta": -0.19, "Sb": -0.23}, "cells": [{"contact_face": "(100)", "contact_strains_percent": [-2.6, -2.6], "area_angstrom2": 69.7, "formula": "Ge68Sb20Ta24", "electron_barrier_eV": 0.58, "hole_barrier_eV": 0.08, "interface_energy_J_per_m2": 1.03, "k_mesh": [4, 4, 1], "largest_force_eV_per_angstrom": 0.095, "relaxation_settled": true, "thickest_mixed_layer_angstrom": 0.5, "contact_atoms": 44, "contact_atoms_over_3.6_angstrom_from_the_semiconductors": 25, "structure_from_the_learned_potential": {"lattice_angstrom": [[0.0, 6.951, 0.0], [-10.033, -3.476, 0.0], [-1.955, 0.137, 36.045]], "species": ["Ta", "Ta", "Sb", "Sb", "Sb", "Sb", "Ta", "Ta", "Ta", "Ta", "Sb", "Sb", "Ge", "Ge", "Ge", "Ge", "Ge", "Ge", "Ge", "Ge", "Ge", "Ge", "Ge", "Ge", "Ge", "Ge", "Ge", "Ge", "Ge", "Ge", "Ge", "Ge", "Ge", "Ge", "Ge", "Ge", "Ge", "Ge", "Ge", "Ge", "Ge", "Ge", "Ge", "Ge", "Ge", "Ge", "Ge", "Ge", "Ge", "Ge", "Ge", "Ge", "Ge", "Ge", "Ge", "Ge", "Ge", "Ge", "Ge", "Ge", "Ge", "Ge", "Ge", "Ge", "Ge", "Ge", "Ge", "Ge", "Ge", "Ge", "Ge", "Ge", "Ge", "Ge", "Ge", "Ge", "Ge", "Sb", "Sb", "Ge", "Ge", "Ge", "Ta", "Ta", "Ta", "Ta", "Sb", "Sb", "Ta", "Ta", "Sb", "Sb", "Ta", "Ta", "Ta", "Ta", "Sb", "Sb", "Sb", "Sb", "Ta", "Ta", "Ta", "Ta", "Sb", "Sb", "Ta", "Ta", "Sb", "Sb", "Ta", "Ta"], "cartesian_positions_angstrom": [[-10.012, -0.079, -14.335], [-10.019, 3.399, -14.276], [-4.218, -0.082, -14.312], [-4.226, 3.398, -14.263], [-8.167, 1.654, -13.205], [-8.16, -1.807, -13.201], [-2.438, 1.645, -13.006], [-2.437, 5.142, -12.997], [-5.527, 1.629, -12.47], [-5.518, -1.782, -12.458], [-0.678, 3.365, -11.546], [-0.784, -0.09, -11.508], [-3.569, 3.388, -11.198], [-3.801, -0.068, -11.169], [-6.721, -0.079, -10.884], [-6.141, 3.392, -10.709], [-2.095, 3.42, -8.853], [-0.043, -0.018, -8.748], [-7.935, -0.024, -8.693], [-3.946, -0.042, -8.661], [-6.023, 3.442, -8.343], [-0.029, 4.59, -7.906], [-2.003, 1.168, -7.813], [-8.075, -2.323, -7.799], [-3.958, 4.621, -7.755], [-5.964, 1.085, -7.744], [-8.027, -2.317, -5.325], [-4.013, 4.634, -5.325], [-6.02, 1.158, -5.325], [0.0, 4.634, -5.325], [-2.007, 1.158, -5.325], [-6.02, -1.158, -4.506], [-2.007, 5.793, -4.506], [-4.013, 2.317, -4.506], [-8.027, 2.317, -4.506], [0.0, 2.317, -4.506], [-6.02, -1.158, -2.048], [-2.007, 5.793, -2.048], [-4.013, 2.317, -2.048], [-8.027, 2.317, -2.048], [0.0, 2.317, -2.048], [-4.013, 0.0, -1.229], [0.0, 6.951, -1.229], [-2.007, 3.476, -1.229], [-6.02, 3.476, -1.229], [-8.027, 0.0, -1.229], [-4.013, 0.0, 1.229], [0.0, 6.951, 1.229], [-2.007, 3.476, 1.229], [-6.02, 3.476, 1.229], [-8.027, 0.0, 1.229], [-2.007, 1.158, 2.048], [-8.027, -2.317, 2.048], [0.0, 4.634, 2.048], [-4.013, 4.634, 2.048], [-6.02, 1.158, 2.048], [-2.007, 1.158, 4.506], [-8.027, -2.317, 4.506], [0.0, 4.634, 4.506], [-4.013, 4.634, 4.506], [-6.02, 1.158, 4.506], [0.0, 2.317, 5.325], [-6.02, -1.158, 5.325], [-8.027, 2.317, 5.325], [-2.007, 5.793, 5.325], [-4.013, 2.317, 5.325], [-4.076, 2.374, 7.752], [-0.007, 2.287, 7.8], [-1.896, 5.83, 7.806], [-8.004, 2.349, 7.803], [-6.074, -1.187, 7.83], [-3.997, 0.015, 8.375], [-2.048, 3.479, 8.516], [-8.097, 0.041, 8.664], [-6.037, 3.474, 8.771], [-9.894, 3.507, 8.862], [-3.834, 0.06, 10.736], [-2.359, 3.517, 11.152], [-9.049, 0.064, 11.236], [-8.765, 3.543, 11.313], [-6.105, 3.524, 11.357], [-6.167, 0.056, 11.609], [-4.396, 5.194, 12.548], [-4.395, 1.86, 12.556], [-7.526, -1.724, 13.024], [-7.527, 1.838, 13.024], [-2.623, 0.05, 13.874], [-2.609, 3.53, 14.103], [-5.686, 0.059, 14.442], [-5.698, 3.534, 14.466], [-8.762, 0.054, 14.883], [-8.774, 3.53, 14.928], [-3.847, 5.321, 15.808], [-3.847, 1.741, 15.808], [-7.061, 1.791, 16.381], [-7.06, -1.679, 16.381], [-1.254, 5.274, 16.69], [-1.254, 1.789, 16.69], [-5.192, 3.531, 17.514], [-5.227, 0.055, 17.569], [-9.412, 3.533, 17.699], [-9.408, 0.058, 17.686], [-2.598, 3.533, 18.471], [-2.609, 0.057, 18.461], [-7.72, 1.801, 19.114], [-7.72, -1.687, 19.114], [-0.676, 5.281, 19.727], [-0.676, 1.793, 19.728], [-3.668, 5.273, 20.342], [-3.669, 1.79, 20.338], [-8.804, 3.535, 21.007], [-8.812, 0.06, 20.983]]}, "structure_relaxed_in_r2scan": {"lattice_angstrom": [[0.0, 6.951, 0.0], [-10.033, -3.476, 0.0], [-2.041, 0.11, 36.02]], "species": ["Ta", "Ta", "Sb", "Sb", "Sb", "Sb", "Ta", "Ta", "Ta", "Ta", "Sb", "Sb", "Ge", "Ge", "Ge", "Ge", "Ge", "Ge", "Ge", "Ge", "Ge", "Ge", "Ge", "Ge", "Ge", "Ge", "Ge", "Ge", "Ge", "Ge", "Ge", "Ge", "Ge", "Ge", "Ge", "Ge", "Ge", "Ge", "Ge", "Ge", "Ge", "Ge", "Ge", "Ge", "Ge", "Ge", "Ge", "Ge", "Ge", "Ge", "Ge", "Ge", "Ge", "Ge", "Ge", "Ge", "Ge", "Ge", "Ge", "Ge", "Ge", "Ge", "Ge", "Ge", "Ge", "Ge", "Ge", "Ge", "Ge", "Ge", "Ge", "Ge", "Ge", "Ge", "Ge", "Ge", "Ge", "Sb", "Sb", "Ge", "Ge", "Ge", "Ta", "Ta", "Ta", "Ta", "Sb", "Sb", "Ta", "Ta", "Sb", "Sb", "Ta", "Ta", "Ta", "Ta", "Sb", "Sb", "Sb", "Sb", "Ta", "Ta", "Ta", "Ta", "Sb", "Sb", "Ta", "Ta", "Sb", "Sb", "Ta", "Ta"], "cartesian_positions_angstrom": [[-9.95, -0.054, -14.289], [-9.968, 3.416, -14.204], [-4.112, -0.064, -14.261], [-4.124, 3.417, -14.192], [-8.055, 1.674, -13.206], [-8.053, -1.792, -13.203], [-2.309, 1.656, -12.968], [-2.293, 5.169, -12.964], [-5.401, 1.65, -12.396], [-5.392, -1.76, -12.382], [-0.526, 3.392, -11.525], [-0.643, -0.058, -11.423], [-3.4, 3.413, -11.148], [-3.664, -0.055, -11.179], [-6.631, -0.058, -10.853], [-6.056, 3.421, -10.678], [-2.208, 3.427, -8.783], [-0.097, -0.015, -8.678], [-8.009, -0.011, -8.748], [-3.978, -0.022, -8.674], [-6.073, 3.45, -8.319], [-0.096, 4.576, -7.917], [-2.055, 1.169, -7.789], [-8.115, -2.298, -7.808], [-4.031, 4.656, -7.731], [-6.022, 1.082, -7.756], [-8.027, -2.317, -5.325], [-4.013, 4.634, -5.325], [-6.02, 1.158, -5.325], [0.0, 4.634, -5.325], [-2.007, 1.158, -5.325], [-6.02, -1.158, -4.506], [-2.007, 5.793, -4.506], [-4.013, 2.317, -4.506], [-8.027, 2.317, -4.506], [0.0, 2.317, -4.506], [-6.02, -1.158, -2.048], [-2.007, 5.793, -2.048], [-4.013, 2.317, -2.048], [-8.027, 2.317, -2.048], [0.0, 2.317, -2.048], [-4.013, 0.0, -1.229], [0.0, 6.951, -1.229], [-2.007, 3.476, -1.229], [-6.02, 3.476, -1.229], [-8.027, 0.0, -1.229], [-4.013, 0.0, 1.229], [0.0, 6.951, 1.229], [-2.007, 3.476, 1.229], [-6.02, 3.476, 1.229], [-8.027, 0.0, 1.229], [-2.007, 1.158, 2.048], [-8.027, -2.317, 2.048], [0.0, 4.634, 2.048], [-4.013, 4.634, 2.048], [-6.02, 1.158, 2.048], [-2.007, 1.158, 4.506], [-8.027, -2.317, 4.506], [0.0, 4.634, 4.506], [-4.013, 4.634, 4.506], [-6.02, 1.158, 4.506], [0.0, 2.317, 5.325], [-6.02, -1.158, 5.325], [-8.027, 2.317, 5.325], [-2.007, 5.793, 5.325], [-4.013, 2.317, 5.325], [-4.055, 2.355, 7.753], [0.019, 2.284, 7.796], [-1.88, 5.81, 7.805], [-8.0, 2.334, 7.793], [-6.059, -1.181, 7.831], [-3.967, -0.004, 8.373], [-2.022, 3.462, 8.498], [-8.084, 0.035, 8.678], [-6.028, 3.462, 8.726], [-9.882, 3.493, 8.829], [-3.852, 0.044, 10.75], [-2.443, 3.496, 11.123], [-9.075, 0.059, 11.249], [-8.76, 3.517, 11.292], [-6.147, 3.515, 11.294], [-6.186, 0.046, 11.611], [-4.424, 5.176, 12.52], [-4.428, 1.855, 12.54], [-7.54, -1.738, 12.998], [-7.523, 1.842, 13.019], [-2.634, 0.04, 13.899], [-2.566, 3.532, 14.082], [-5.744, 0.043, 14.436], [-5.71, 3.526, 14.454], [-8.801, 0.046, 14.856], [-8.779, 3.534, 14.928], [-3.84, 5.298, 15.802], [-3.837, 1.75, 15.795], [-7.09, 1.774, 16.363], [-7.086, -1.671, 16.371], [-1.254, 5.269, 16.703], [-1.257, 1.79, 16.697], [-5.202, 3.522, 17.492], [-5.223, 0.053, 17.531], [-9.389, 3.526, 17.699], [-9.372, 0.046, 17.683], [-2.6, 3.524, 18.472], [-2.603, 0.051, 18.462], [-7.687, 1.796, 19.107], [-7.685, -1.689, 19.111], [-0.671, 5.272, 19.73], [-0.67, 1.78, 19.726], [-3.686, 5.272, 20.329], [-3.685, 1.782, 20.333], [-8.755, 3.528, 20.99], [-8.788, 0.052, 20.966]]}}, {"contact_face": "(110)", "contact_strains_percent": [-2.6, -3.6], "area_angstrom2": 97.6, "formula": "Ge107Sb32Ta53", "electron_barrier_eV": 0.63, "hole_barrier_eV": 0.02, "interface_energy_J_per_m2": 1.03, "depth_of_the_deepest_atom_whose_bonding_differs_from_the_bulks_angstrom": 6.6, "k_mesh": [4, 2, 1], "largest_force_eV_per_angstrom": 0.094, "relaxation_settled": true, "thickest_mixed_layer_angstrom": 0.6, "contact_atoms": 85, "contact_atoms_over_3.6_angstrom_from_the_semiconductors": 60, "structure_from_the_learned_potential": {"lattice_angstrom": [[0.0, 6.951, 0.0], [-14.047, -3.476, 0.0], [2.068, 0.211, 41.299]], "species": ["Sb", "Sb", "Sb", "Sb", "Ta", "Ta", "Ta", "Ta", "Sb", "Sb", "Sb", "Sb", "Ta", "Ta", "Ta", "Ta", "Ta", "Ta", "Ta", "Ta", "Ta", "Ta", "Ta", "Ta", "Ge", "Ge", "Ge", "Ge", "Ge", "Ge", "Ge", "Ge", "Ge", "Ge", "Ge", "Ge", "Ge", "Ge", "Ge", "Ge", "Ge", "Ge", "Ge", "Ge", "Ge", "Ge", "Ge", "Ge", "Ge", "Ge", "Ge", "Ge", "Ge", "Ge", "Ge", "Ge", "Ge", "Ge", "Ge", "Ge", "Ge", "Ge", "Ge", "Ge", "Ge", "Ge", "Ge", "Ge", "Ge", "Ge", "Ge", "Ge", "Ge", "Ge", "Ge", "Ge", "Ge", "Ge", "Ge", "Ge", "Ge", "Ge", "Ge", "Ge", "Ge", "Ge", "Ge", "Ge", "Ge", "Ge", "Ge", "Ge", "Ge", "Ge", "Ge", "Ge", "Ge", "Ge", "Ge", "Ge", "Ge", "Ge", "Ge", "Ge", "Ge", "Ge", "Ge", "Ge", "Ge", "Ge", "Ge", "Ge", "Ge", "Ge", "Ge", "Ge", "Ge", "Ge", "Ge", "Ge", "Ge", "Ge", "Ge", "Ta", "Ge", "Ge", "Ge", "Ge", "Ge", "Ge", "Ge", "Ge", "Ta", "Ta", "Ta", "Ta", "Ta", "Ta", "Ta", "Ta", "Ta", "Ta", "Ta", "Ta", "Sb", "Sb", "Sb", "Sb", "Ta", "Ta", "Ta", "Ta", "Sb", "Sb", "Sb", "Sb", "Sb", "Sb", "Sb", "Sb", "Ta", "Ta", "Ta", "Ta", "Sb", "Sb", "Sb", "Sb", "Ta", "Ta", "Ta", "Ta", "Ta", "Ta", "Ta", "Ta", "Ta", "Ta", "Ta", "Ta", "Sb", "Sb", "Sb", "Sb", "Ta", "Ta", "Ta", "Ta", "Sb", "Sb", "Sb", "Sb"], "cartesian_positions_angstrom": [[-7.214, 0.81, -15.719], [-0.205, 6.02, -15.736], [-0.202, 2.543, -15.732], [-7.209, 4.276, -15.706], [-5.029, -0.93, -15.592], [-12.055, 0.825, -15.617], [-5.031, 2.527, -15.579], [-12.047, -2.665, -15.61], [-9.993, -0.893, -15.134], [-9.981, 2.542, -15.089], [-3.005, 4.259, -15.001], [-2.996, 0.787, -14.963], [-0.67, 4.283, -13.536], [-7.708, -0.901, -13.511], [-0.646, 0.78, -13.503], [-7.696, 2.525, -13.431], [-5.462, 4.272, -13.259], [-12.403, -0.88, -13.298], [-5.46, 0.79, -13.205], [-12.432, 2.569, -13.248], [-10.16, 4.338, -12.942], [-10.164, 0.824, -12.834], [-3.164, 5.96, -12.743], [-3.186, 2.53, -12.716], [-7.908, 4.333, -11.514], [-0.616, 2.464, -11.526], [-0.724, 6.116, -11.428], [-7.81, 0.74, -11.402], [-5.711, -1.028, -11.214], [-5.554, 2.646, -11.206], [-12.587, -2.597, -11.209], [-12.738, 0.8, -11.167], [-10.566, 2.618, -10.998], [-10.628, -0.92, -10.931], [-3.688, 0.713, -10.857], [-2.381, 4.179, -10.843], [-8.008, 4.575, -8.986], [-7.947, 0.131, -8.916], [-0.073, -0.049, -8.863], [-5.871, 3.366, -8.78], [-11.923, -0.072, -8.719], [-10.153, 3.314, -8.65], [-3.995, 0.128, -8.499], [-1.939, 3.603, -8.483], [-1.939, 1.212, -7.795], [-12.125, -2.379, -7.809], [-4.013, 4.698, -7.788], [-13.917, 1.195, -7.773], [-9.948, 1.056, -7.769], [-6.046, 1.168, -7.745], [-8.027, 4.634, -5.325], [-4.013, 4.634, -5.325], [-6.02, 1.158, -5.325], [0.0, 4.634, -5.325], [-2.007, 1.158, -5.325], [-10.033, 1.158, -5.325], [-12.04, -2.317, -5.325], [-6.02, -1.158, -4.506], [-2.007, 5.793, -4.506], [-4.013, 2.317, -4.506], [-12.04, 2.317, -4.506], [0.0, 2.317, -4.506], [-8.027, 2.317, -4.506], [-10.033, -1.158, -4.506], [-6.02, -1.158, -2.048], [-2.007, 5.793, -2.048], [-4.013, 2.317, -2.048], [-12.04, 2.317, -2.048], [0.0, 2.317, -2.048], [-8.027, 2.317, -2.048], [-10.033, -1.158, -2.048], [-4.013, 0.0, -1.229], [0.0, 6.951, -1.229], [-2.007, 3.476, -1.229], [-10.033, 3.476, -1.229], [-12.04, 0.0, -1.229], [-6.02, 3.476, -1.229], [-8.027, 0.0, -1.229], [-4.013, 0.0, 1.229], [0.0, 6.951, 1.229], [-2.007, 3.476, 1.229], [-10.033, 3.476, 1.229], [-12.04, 0.0, 1.229], [-6.02, 3.476, 1.229], [-8.027, 0.0, 1.229], [-2.007, 1.158, 2.048], [-12.04, -2.317, 2.048], [0.0, 4.634, 2.048], [-8.027, 4.634, 2.048], [-10.033, 1.158, 2.048], [-4.013, 4.634, 2.048], [-6.02, 1.158, 2.048], [-2.007, 1.158, 4.506], [-12.04, -2.317, 4.506], [0.0, 4.634, 4.506], [-8.027, 4.634, 4.506], [-10.033, 1.158, 4.506], [-4.013, 4.634, 4.506], [-6.02, 1.158, 4.506], [0.0, 2.317, 5.325], [-10.033, -1.158, 5.325], [-12.04, 2.317, 5.325], [-6.02, -1.158, 5.325], [-8.027, 2.317, 5.325], [-2.007, 5.793, 5.325], [-4.013, 2.317, 5.325], [-2.12, 5.73, 7.765], [-10.018, -1.144, 7.762], [-0.063, 2.253, 7.778], [-6.104, -1.045, 7.786], [-12.044, 2.268, 7.81], [-3.987, 2.35, 7.788], [-0.074, 6.824, 8.516], [-12.076, -0.114, 8.538], [-5.909, 3.641, 8.674], [-4.091, 0.061, 8.722], [-1.985, 3.464, 8.735], [-10.184, 3.614, 8.821], [-8.11, -0.104, 8.935], [-8.05, 2.401, 9.048], [-13.689, 2.818, 10.902], [-12.417, -0.624, 10.916], [-5.225, 1.013, 10.958], [-3.206, 2.816, 11.026], [-5.385, 4.414, 10.994], [-3.297, -0.829, 11.14], [-10.458, -2.575, 11.252], [-10.326, 1.093, 11.264], [-8.276, -0.681, 11.428], [-1.32, 1.14, 11.579], [-8.12, 2.683, 11.571], [-1.246, 4.396, 11.7], [-12.844, -2.458, 12.774], [-5.884, -0.728, 12.793], [-12.84, 1.083, 12.816], [-5.842, 2.708, 12.937], [-10.574, -0.714, 13.263], [-3.58, 0.987, 13.268], [-3.588, 4.462, 13.309], [-10.544, 2.756, 13.315], [-8.338, 4.505, 13.484], [-8.328, 0.969, 13.559], [-1.29, 6.256, 13.626], [-1.315, 2.73, 13.682], [-12.991, -0.713, 15.039], [-12.997, 2.776, 15.074], [-6.034, 4.498, 15.089], [-6.008, 0.977, 15.114], [-3.967, -0.742, 15.634], [-3.974, 2.752, 15.632], [-10.962, -2.454, 15.644], [-10.969, 1.016, 15.653], [-8.784, 2.749, 15.761], [-8.791, -0.731, 15.776], [-1.781, 1.007, 15.831], [-1.766, 4.491, 15.825], [-5.252, 2.751, 18.104], [-12.282, 1.016, 18.089], [-5.246, -0.727, 18.109], [-12.28, -2.458, 18.089], [-3.069, 1.011, 18.305], [-10.087, -0.721, 18.268], [-3.068, 4.488, 18.298], [-10.086, 2.756, 18.264], [-8.051, 1.014, 18.849], [-1.038, 2.749, 18.88], [-8.05, 4.49, 18.85], [-1.036, 6.223, 18.878], [-5.675, 1.014, 20.255], [-12.69, -0.719, 20.24], [-5.676, 4.489, 20.257], [-12.689, 2.755, 20.238], [-3.473, -0.722, 20.69], [-10.491, -2.454, 20.661], [-3.474, 2.755, 20.689], [-10.492, 1.022, 20.661], [-1.272, 1.013, 21.114], [-8.281, -0.722, 21.085], [-1.271, 4.489, 21.115], [-8.282, 2.757, 21.084], [-12.928, -2.459, 22.48], [-5.907, -0.724, 22.502], [-12.928, 1.019, 22.483], [-5.908, 2.75, 22.501], [-3.868, 1.014, 23.083], [-10.901, -0.719, 23.062], [-3.871, 4.488, 23.083], [-10.897, 2.759, 23.063], [-1.675, 6.226, 23.262], [-8.715, 4.494, 23.22], [-1.677, 2.75, 23.264], [-8.721, 1.018, 23.21]]}, "structure_relaxed_in_r2scan": {"lattice_angstrom": [[0.0, 6.951, 0.0], [-14.047, -3.476, 0.0], [2.06, 0.323, 41.219]], "species": ["Sb", "Sb", "Sb", "Sb", "Ta", "Ta", "Ta", "Ta", "Sb", "Sb", "Sb", "Sb", "Ta", "Ta", "Ta", "Ta", "Ta", "Ta", "Ta", "Ta", "Ta", "Ta", "Ta", "Ta", "Ge", "Ge", "Ge", "Ge", "Ge", "Ge", "Ge", "Ge", "Ge", "Ge", "Ge", "Ge", "Ge", "Ge", "Ge", "Ge", "Ge", "Ge", "Ge", "Ge", "Ge", "Ge", "Ge", "Ge", "Ge", "Ge", "Ge", "Ge", "Ge", "Ge", "Ge", "Ge", "Ge", "Ge", "Ge", "Ge", "Ge", "Ge", "Ge", "Ge", "Ge", "Ge", "Ge", "Ge", "Ge", "Ge", "Ge", "Ge", "Ge", "Ge", "Ge", "Ge", "Ge", "Ge", "Ge", "Ge", "Ge", "Ge", "Ge", "Ge", "Ge", "Ge", "Ge", "Ge", "Ge", "Ge", "Ge", "Ge", "Ge", "Ge", "Ge", "Ge", "Ge", "Ge", "Ge", "Ge", "Ge", "Ge", "Ge", "Ge", "Ge", "Ge", "Ge", "Ge", "Ge", "Ge", "Ge", "Ge", "Ge", "Ge", "Ge", "Ge", "Ge", "Ge", "Ge", "Ge", "Ge", "Ge", "Ge", "Ta", "Ge", "Ge", "Ge", "Ge", "Ge", "Ge", "Ge", "Ge", "Ta", "Ta", "Ta", "Ta", "Ta", "Ta", "Ta", "Ta", "Ta", "Ta", "Ta", "Ta", "Sb", "Sb", "Sb", "Sb", "Ta", "Ta", "Ta", "Ta", "Sb", "Sb", "Sb", "Sb", "Sb", "Sb", "Sb", "Sb", "Ta", "Ta", "Ta", "Ta", "Sb", "Sb", "Sb", "Sb", "Ta", "Ta", "Ta", "Ta", "Ta", "Ta", "Ta", "Ta", "Ta", "Ta", "Ta", "Ta", "Sb", "Sb", "Sb", "Sb", "Ta", "Ta", "Ta", "Ta", "Sb", "Sb", "Sb", "Sb"], "cartesian_positions_angstrom": [[-7.15, 0.761, -15.624], [-0.138, 5.952, -15.59], [-0.158, 2.488, -15.612], [-7.148, 4.216, -15.631], [-4.979, -0.996, -15.555], [-12.022, 0.748, -15.611], [-4.973, 2.476, -15.539], [-12.017, -2.724, -15.599], [-9.906, -0.936, -15.207], [-9.916, 2.464, -15.139], [-2.91, 4.203, -14.965], [-2.923, 0.734, -14.94], [-0.586, 4.189, -13.36], [-7.673, -0.969, -13.437], [-0.598, 0.715, -13.402], [-7.678, 2.492, -13.334], [-5.361, 4.21, -13.247], [-12.308, -0.981, -13.291], [-5.386, 0.722, -13.2], [-12.32, 2.488, -13.193], [-10.054, 4.282, -13.049], [-10.048, 0.761, -12.849], [-3.058, 5.919, -12.711], [-3.152, 2.461, -12.675], [-7.812, 4.352, -11.324], [-0.447, 2.302, -11.299], [-0.57, 6.141, -11.254], [-7.645, 0.634, -11.26], [-5.6, -1.132, -11.175], [-5.667, 2.613, -11.167], [-12.263, -2.701, -11.206], [-12.536, 0.708, -11.197], [-9.988, 2.638, -11.022], [-10.378, -0.998, -10.913], [-3.604, 0.683, -10.811], [-2.286, 4.16, -10.864], [-7.994, 4.609, -7.896], [-7.984, 0.036, -8.738], [-0.071, -0.025, -8.776], [-5.97, 3.412, -8.718], [-12.046, 0.022, -8.703], [-10.052, 3.385, -8.608], [-4.038, 0.11, -8.488], [-1.967, 3.602, -8.502], [-1.979, 1.216, -7.784], [-12.101, -2.346, -7.863], [-4.031, 4.677, -7.791], [-13.993, 1.221, -7.744], [-10.017, 1.1, -7.775], [-6.062, 1.188, -7.728], [-8.027, 4.634, -5.325], [-4.013, 4.634, -5.325], [-6.02, 1.158, -5.325], [0.0, 4.634, -5.325], [-2.007, 1.158, -5.325], [-10.033, 1.158, -5.325], [-12.04, -2.317, -5.325], [-6.02, -1.158, -4.506], [-2.007, 5.793, -4.506], [-4.013, 2.317, -4.506], [-12.04, 2.317, -4.506], [0.0, 2.317, -4.506], [-8.027, 2.317, -4.506], [-10.033, -1.158, -4.506], [-6.02, -1.158, -2.048], [-2.007, 5.793, -2.048], [-4.013, 2.317, -2.048], [-12.04, 2.317, -2.048], [0.0, 2.317, -2.048], [-8.027, 2.317, -2.048], [-10.033, -1.158, -2.048], [-4.013, 0.0, -1.229], [0.0, 6.951, -1.229], [-2.007, 3.476, -1.229], [-10.033, 3.476, -1.229], [-12.04, 0.0, -1.229], [-6.02, 3.476, -1.229], [-8.027, 0.0, -1.229], [-4.013, 0.0, 1.229], [0.0, 6.951, 1.229], [-2.007, 3.476, 1.229], [-10.033, 3.476, 1.229], [-12.04, 0.0, 1.229], [-6.02, 3.476, 1.229], [-8.027, 0.0, 1.229], [-2.007, 1.158, 2.048], [-12.04, -2.317, 2.048], [0.0, 4.634, 2.048], [-8.027, 4.634, 2.048], [-10.033, 1.158, 2.048], [-4.013, 4.634, 2.048], [-6.02, 1.158, 2.048], [-2.007, 1.158, 4.506], [-12.04, -2.317, 4.506], [0.0, 4.634, 4.506], [-8.027, 4.634, 4.506], [-10.033, 1.158, 4.506], [-4.013, 4.634, 4.506], [-6.02, 1.158, 4.506], [0.0, 2.317, 5.325], [-10.033, -1.158, 5.325], [-12.04, 2.317, 5.325], [-6.02, -1.158, 5.325], [-8.027, 2.317, 5.325], [-2.007, 5.793, 5.325], [-4.013, 2.317, 5.325], [-2.027, 5.684, 7.741], [-9.991, -1.134, 7.737], [-0.017, 2.261, 7.777], [-6.045, -1.081, 7.822], [-12.015, 2.288, 7.793], [-3.934, 2.276, 7.804], [-0.036, 6.828, 8.509], [-12.028, -0.086, 8.53], [-5.848, 3.575, 8.695], [-3.948, -0.06, 8.686], [-1.948, 3.436, 8.729], [-10.175, 3.637, 8.804], [-8.091, -0.097, 8.894], [-8.047, 2.402, 8.951], [-13.792, 2.804, 10.887], [-12.454, -0.6, 10.879], [-5.589, 1.221, 11.015], [-3.415, 2.708, 10.906], [-5.487, 4.46, 11.028], [-3.522, -0.497, 11.191], [-10.493, -2.568, 11.247], [-10.422, 1.186, 11.265], [-8.463, -0.658, 11.378], [-1.35, 1.277, 11.463], [-8.105, 2.71, 11.482], [-1.47, 4.446, 11.497], [-12.962, -2.4, 12.739], [-6.069, -0.676, 12.792], [-13.021, 1.098, 12.782], [-5.974, 2.825, 13.049], [-10.734, -0.654, 13.27], [-3.739, 1.111, 13.28], [-3.731, 4.562, 13.25], [-10.728, 2.795, 13.318], [-8.472, 4.549, 13.432], [-8.465, 1.025, 13.52], [-1.456, 6.319, 13.465], [-1.442, 2.855, 13.561], [-13.166, -0.668, 15.027], [-13.181, 2.821, 15.041], [-6.194, 4.606, 15.149], [-6.18, 1.043, 15.161], [-4.088, -0.656, 15.618], [-4.101, 2.841, 15.636], [-11.121, -2.411, 15.636], [-11.122, 1.072, 15.645], [-8.94, 2.806, 15.708], [-8.952, -0.682, 15.704], [-1.918, 1.086, 15.702], [-1.91, 4.579, 15.708], [-5.296, 2.811, 18.126], [-12.33, 1.072, 18.125], [-5.284, -0.669, 18.128], [-12.329, -2.406, 18.122], [-3.118, 1.072, 18.24], [-10.149, -0.67, 18.225], [-3.12, 4.548, 18.238], [-10.149, 2.809, 18.234], [-8.097, 1.066, 18.783], [-1.069, 2.809, 18.789], [-8.095, 4.548, 18.789], [-1.07, 6.284, 18.794], [-5.757, 1.071, 20.254], [-12.784, -0.668, 20.272], [-5.758, 4.552, 20.268], [-12.79, 2.812, 20.27], [-3.509, -0.667, 20.65], [-10.542, -2.408, 20.639], [-3.506, 2.808, 20.646], [-10.541, 1.071, 20.636], [-1.267, 1.067, 21.023], [-8.284, -0.675, 21.013], [-1.263, 4.54, 21.024], [-8.288, 2.809, 21.007], [-12.976, -2.408, 22.5], [-5.95, -0.663, 22.492], [-12.973, 1.071, 22.495], [-5.95, 2.8, 22.482], [-3.901, 1.066, 23.064], [-10.93, -0.669, 23.071], [-3.901, 4.539, 23.046], [-10.927, 2.81, 23.075], [-1.72, 6.278, 23.172], [-8.751, 4.544, 23.136], [-1.721, 2.803, 23.176], [-8.764, 1.071, 23.121]]}}], "notes_on_the_results": {"notes": ["the search could add or remove atoms at the chemical potentials given, as if from a reservoir, and the interface energy includes what that gained; had the two crystals been their only source, with pure elements left over, the same cells would give 1.14 J/m², or less if those elements reacted in turn"]}, "run_times": ["structure search with the learned potential PET-MAD, 2 runs (112 to 192 atoms): 495 to 713 s each on 16 vCPUs (AMD EPYC).", "r²SCAN relaxation in our DFT code (112 atoms): 136 s on 16 vCPUs (AMD EPYC).", "r²SCAN single point in our DFT code (112 atoms): 605 s on 16 vCPUs (AMD EPYC).", "r²SCAN relaxation in our DFT code (192 atoms): 541 s on 60 vCPUs (AMD EPYC).", "r²SCAN single point in our DFT code (192 atoms): 150 s on 60 vCPUs (AMD EPYC)."]}